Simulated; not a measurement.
{"formula": "K2PdPo2", "space_group": "Immm", "property": "orbital make-up of the electronic states", "method": {"name": "r²SCAN+rVV10, with Löwdin's projections of the states", "program": "our DFT code", "known_error": "In our tests on 61 crystals, our DFT code and VASP agreed within 0.05 eV on a centre and 1 point on a share nine times in ten, but another choice of orbitals often changes a share by 10 to 60% of itself, and typically moves a centre by 0.1 eV, or by 0.3 for an early metal's d and 0.7 for a metal's p."}, "notes": ["Our DFT code projects the states on free atoms' orbitals, made orthogonal by Löwdin's method, and our own script averages over energy, so counts and shares are approximate.", "A shell's centre is the mean energy of the middle 80% of its filled states, over all its element's atoms, and its marks are the means around their 10% and 90% points. Its count includes its share of the bonds, so a formally empty shell has one too.", "Energies are from the valence-band top, and states are counted down to −12 eV, or −17 for K 3p and Po 6p. A shell may have gaps between its marks, so its centre is a mean and needn't be a level. Weight in a distant band can pull a mark far out, and the centre too.", "The shares of the highest filled and the lowest empty state are means over any states that are degenerate with them. Those within 0.3 eV can differ, since a flatter band nearby can outweigh that state.", "The rest of the states lies in shells that aren't named, such as most elements' outer s, or in no orbital, as between the atoms. Most metals' empty p shells aren't projected on, so their neighbours' counts and shares take in part of that weight.", "These states are calculated without spin–orbit coupling, which would split Po 6p, and could mix or swap the make-up of the band edges.", "The remaining notes are on the crystal's structure and ground state.", "Nearly all the compounds of Po from which the hull is built are copies of like elements' compounds, so a missing competing phase is likelier than usual.", "Without spin–orbit coupling, the gap in r²SCAN+rVV10 of a compound of Pb, Bi or Po can be far wider than the real one, as it is in PbTe and Bi₂Te₃.", "With spin–orbit coupling a gap in r²SCAN+rVV10 is usually too narrow, so it needn't be nearer the real one than the gap without."], "structure": {"cell": {"a": 4.09, "b": 7.976, "c": 10.449}, "sites": [["K", "4i", 0, 0, 0.2919], ["Pd", "2b", 0, 0.5, 0.5], ["Po", "4g", 0, 0.2299, 0]], "relaxed_in": "r²SCAN+rVV10", "starting_structure": "a guess, made by putting other elements into another crystal's structure, with its cell estimated from like compounds, by learned potentials and a fit to DFT's volumes"}, "values": {"filled_shells": {"K 3p": {"electrons_per_atom": 6.0, "centre_eV": -14.64, "lower_mark_eV": -14.7, "upper_mark_eV": -14.6}, "Pd 4d": {"electrons_per_atom": 9.2, "centre_eV": -2.5, "lower_mark_eV": -3.9, "upper_mark_eV": -1.2}, "Po 6p": {"electrons_per_atom": 4.7, "centre_eV": -2.15, "lower_mark_eV": -4.1, "upper_mark_eV": -0.6}}, "shares_within_0.3_eV_of_the_valence_band_top_percent": {"Po 6p": 95, "Pd 4d": 1, "the rest": 4}, "shares_within_0.3_eV_of_the_conduction_band_bottom_percent": {"Po 6p": 50, "Pd 4d": 31, "the rest": 18}, "shares_of_the_highest_filled_state_percent": {"Po 6p": 98, "the rest": 2}, "shares_of_the_lowest_empty_state_percent": {"Po 6p": 45, "Pd 4d": 34, "the rest": 22}}, "ground_state": {"method": "r²SCAN+rVV10", "program": "our DFT code", "energy_above_hull_meV_per_atom": 10, "magnetic_order": "none"}, "notes_on_the_results": {"notes": ["The highest energy at which K 3p holds most of the states is −14.57 eV, and the next band begins 1.25 eV above that.", "The remaining notes are on the crystal's structure and ground state.", "Spin–orbit coupling takes the ground state's density of states at the Fermi level from 0.00 to 0.21 per eV per atom."]}, "run_times": {"this_property": ["Our DFT code, r²SCAN+rVV10 single point with density of states (5 atoms, 8×8×8 k-mesh, 15×15×15 k-mesh for the density of states): 17 s on 16 vCPUs (AMD EPYC)."]}}